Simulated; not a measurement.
{"formula": "Sc3Rh2Si3", "space_group": "Cmcm", "property": "Bader charges", "method": {"name": "r²SCAN, with Bader's analysis of the density", "program": "our DFT code", "known_error": "In our tests on over 100 crystals, our DFT code's and VASP's mean charges of an element differed by 0.01 e in the median, and by about 0.3 e at most, in perchlorates, where our DFT code's match a calculation with all the electrons."}, "notes": ["Sites are numbered by element in the order of the structure's list, and are given only where an element's atoms differ by 0.05 e or more.", "A Bader charge is not an oxidation state: in a salt it's usually smaller, and in an alloy it also counts how the atoms share the space.", "Our own script averages the atoms' charges, and gives any maximum of the density on a bond between two like atoms of a non-metal or metalloid to those atoms.", "Electrons between the atoms, as in an electride, count as an atom's unless the density has a maximum there."], "values": {"mean_charges_e": {"Sc": 1.58, "Rh": -1.44, "Si": -0.62}, "charges_of_unlike_sites_e": {"Si1": -1.37, "Si2": -0.24}, "mean_basin_volumes_Å3": {"Sc": 11.2, "Rh": 21.5, "Si": 18.9}}, "structure": {"cell": {"a": 4.016, "b": 10.224, "c": 12.992}, "sites": [["Sc", "4c", 0, 0.1507, 0.25], ["Sc", "8f", 0, 0.4235, 0.1147], ["Rh", "8f", 0, 0.2842, 0.5837], ["Si", "4c", 0, 0.8433, 0.25], ["Si", "8f", 0, 0.1064, 0.0407]], "relaxed_in": "r²SCAN", "starting_structure": "a calculated one from the Open Quantum Materials Database"}, "ground_state": {"method": "r²SCAN", "program": "our DFT code", "energy_above_hull_meV_per_atom": 17, "magnetic_order": "none"}, "run_times": {"this_property": ["Our DFT code, r²SCAN single point with Bader charges (16 atoms, 384 k-points): 19 s on 16 vCPUs (AMD EPYC)."]}}